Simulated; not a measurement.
{"formula": "MgHg4S5", "space_group": "I-4m2", "property": "relaxed structure and formation energy", "method": {"name": "r²SCAN+rVV10", "program": "dft", "known_error": "On compounds with a large volume per atom in our tests, it missed measured formation enthalpies by 0.06 eV per atom and volumes by 1.7% on average. Its competing phases and elements may have used any of our builds. Put on one zero, their energies agreed within 0.13 meV per atom in nine of ten, but about one magnetic run in fifty ended in another state."}, "notes": ["A learned potential took the relaxation's first steps, and DFT finished it. No distortion of lower symmetry was looked for, except any that an order of spins or orbitals brings, so the crystal may be unstable against one.", "The values with spin–orbit coupling rest on a further run, with no atom moved. All the others leave it out.", "The hull is built from a list of measured and predicted phases of these elements, in the same method. Most of those were relaxed by a learned potential and then loosely by DFT, which in a few left the potential's cell as it was.", "A label such as Hg1 counts that element's sites, in the structure's order.", "The formation energy is relative to hcp Mg, solid Hg and orthorhombic S₈."], "caution": "Some of these results are doubtful; see the notes after them.", "structure": {"cell": {"a": 4.144, "c": 29.047}, "sites": [["Mg", "2a", 0, 0, 0], ["Hg", "4e", 0, 0, 0.1988], ["Hg", "4e", 0, 0, 0.4037], ["S", "2c", 0, 0.5, 0.25], ["S", "4f", 0, 0.5, 0.0448], ["S", "4f", 0, 0.5, 0.6476]], "relaxed_in": "r²SCAN+rVV10", "before_relaxation": {"source": "a calculated one, made by putting other elements into a structure from the Materials Project or the Crystallography Open Database and relaxing it with the learned potential PET-OMat", "space_group": "I-4m2", "cell": {"a": 4.209, "c": 29.501}, "sites": [["Mg", "2a", 0, 0, 0], ["Hg", "4e", 0, 0, 0.1986], ["Hg", "4e", 0, 0, 0.4041], ["S", "2c", 0, 0.5, 0.25], ["S", "4f", 0, 0.5, 0.0444], ["S", "4f", 0, 0.5, 0.6473]]}}, "values": {"formation_energy_eV_per_atom": -0.484, "energy_above_hull_meV_per_atom": 50, "cohesive_energy_eV_per_atom": 2.5, "band_gap_eV": 0.37, "gap_is_direct": true, "least_direct_gap_eV": 0.37, "density_g_per_cm3": 6.57, "volume_Å3_per_atom": 24.93, "magnetic_order": "none", "formation_energy_with_spin_orbit_eV_per_atom": -0.493, "band_gap_with_spin_orbit_eV": 0.31, "least_direct_gap_with_spin_orbit_eV": 0.31, "dimensions_of_bonding": 3, "is_polar": false, "nearest_neighbours_Å": {"Mg–S": 2.45, "Hg–S": 2.55}, "neighbours": {"Mg": "4 S at 2.45 Å [MgS₄ tetrahedron, angles 106 to 116°]", "Hg1": "4 S at 2.55 Å [HgS₄ tetrahedron]", "Hg2": "4 S (2 at 2.55 and 2 at 2.56 Å) [HgS₄ tetrahedron]", "S1": "4 Hg at 2.55 Å", "S2": "2 Mg at 2.45 Å and 2 Hg at 2.56 Å", "S3": "4 Hg at 2.55 Å"}, "lowest_mixture_of_other_formulas": [{"formula": "HgS", "space_group": "P3_221", "share_of_atoms": 0.8, "formation_energy_eV_per_atom": -0.242, "structure_is_from": "the Materials Project"}, {"formula": "MgS", "space_group": "Fm-3m", "share_of_atoms": 0.2, "formation_energy_eV_per_atom": -1.699, "structure_is_from": "the Materials Project"}], "energy_above_that_mixture_meV_per_atom": 50}, "notes_on_the_results": {"notes": ["With a gap as narrow as this crystal's, r²SCAN+rVV10 can put the wrong valley lowest, as it does in Ge.", "Through its 4 S, Mg shares corners with 4 Mg (Mg–S–Mg 116°) and 8 Hg. Through its 4 S, Hg1 shares corners with 12 Hg (Hg–S–Hg 109 to 110°). Through its 4 S, Hg2 shares corners with 4 Mg and 8 Hg (Hg–S–Hg 108 to 110°).", "Another structure of this formula, one from Alexandria in space group P3m1, lies 2 meV per atom above the crystal, which counts as a tie, and has nearly the same volume.", "No moments survive from a start with parallel spins.", "The band gap is direct, at Γ.", "Spin–orbit coupling changes the gap by at most a third, and on average narrows the direct gaps by under a third of the least one, so the bands are taken not to be inverted by it.", "In r²SCAN+rVV10, a gap as narrow as this crystal's is often half the real one, or less."]}, "run_times": {"relaxation_and_ground_state": ["The learned potential PET-MAD, first guess at the structure, which DFT may not use (10 atoms): 10 s on 4 vCPUs (Intel Xeon).", "r²SCAN+rVV10 single point, 6 runs (10 atoms): from 7 s (49 k-points) to 52 s (49 k-points, spin-polarised) on 4 vCPUs, summing to 1.9 min.", "r²SCAN+rVV10 relaxation (10 atoms, 81 k-points, 5 steps): 17 s on 4 vCPUs (Intel Xeon 6975P-C).", "r²SCAN+rVV10 single point with band energies, 2 runs (10 atoms, 128 k-points): 9 s (bands at 3 k-points) and 20 s (bands at 74 k-points) on 4 vCPUs (AMD EPYC 9R45).", "r²SCAN+rVV10+SOC single point with band energies, 2 runs (10 atoms, 49 k-points): 19 s (bands at 7 k-points) and 44 s (with a search for the band edges over many further k-points) on 4 vCPUs (AMD EPYC 9R45).", "Together these used 16 vCPU-minutes."]}}